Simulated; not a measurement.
{"formula": "SnSe2", "space_group": "P-3m1", "property": "core-level binding energy in X-ray photoemission", "of": {"line": "Se 3d5/2"}, "method": {"name": "HSE06 without the valence electrons' spin–orbit coupling, with a core electron taken out of one atom in a supercell of 36 atoms, and the valence electrons relaxed (ΔSCF)", "program": "dft", "known_error": "In our tests without moments, this calculation in HSE06 put 15 measured lines of elements past Ti too low by 0.4 to 2.8 eV, so only differences between one element's crystals should be set against measurements."}, "notes": ["The hole leaves the supercell charged. The DFT code adds 0.23 eV for its periodic images, with the electrons' permittivity of 7.6 to 10.0 that it gives in r²SCAN.", "Counted from the valence band's top, an energy tells as much of that top as of the atom's charge, and a spectrum that is counted from the Fermi level would lie higher.", "The energies are the calculation's own, with no measured line to set their scale. In the supercell, the DFT code's search for a lower state of the electrons was off. Satellites, vibrations and surfaces are left out."], "caution": "The crystal's structure or ground state is in some doubt; see the notes after the results.", "values": {"binding_energy_from_the_valence_band_top_eV": 52.07, "counted_from": "the valence band's top"}, "structure": {"cell": {"a": 3.825, "c": 6.232}, "sites": [["Sn", "1a", 0, 0, 0], ["Se", "2d", "1/3", "2/3", 0.2529]], "relaxed_in": "r²SCAN+rVV10", "starting_structure": "a measured one from the Crystallography Open Database"}, "ground_state": {"method": "r²SCAN+rVV10", "program": "dft", "energy_above_hull_meV_per_atom": 0, "magnetic_order": "none"}, "notes_on_the_results": {"notes": ["The same calculation in plain r²SCAN gives 53.30 eV. Part of that difference is the core's own, and alike in all of the element's crystals.", "The remaining notes are on the crystal's structure and ground state.", "At its size, the gap in r²SCAN+rVV10 is typically 20 to 40% too narrow, by our tests, and can be under half the real one."]}, "run_times": {"this_property": ["HSE06 single point (3 atoms, 144 k-points): 7 s on 16 vCPUs (AMD EPYC).", "r²SCAN DFPT permittivity and Born charges with their ground state (3 atoms, 450 k-points, 450-point k-mesh for the density and further k-points of its own for the field's response): 29 s on 4 vCPUs (AMD EPYC).", "pydefect, image-charge correction: 1 s on 4 vCPUs (Intel Xeon).", "HSE06 ΔSCF core-level binding energy from a ground state and a spin-polarised core-hole run (36 atoms, 12 k-points): 62 min on 32 vCPUs (AMD EPYC).", "r²SCAN+rVV10 single point (3 atoms, 144 k-points): 8 s on 4 vCPUs (AMD EPYC).", "r²SCAN single point (3 atoms, 144 k-points): 7 s on 4 vCPUs (AMD EPYC).", "r²SCAN ΔSCF core-level binding energy from a ground state and a spin-polarised core-hole run (36 atoms, 12 k-points): 1.8 min on 16 vCPUs (AMD EPYC).", "Together these used 34 vCPU-hours."]}}